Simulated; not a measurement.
{"formula": "Cr2VO6", "space_group": "P4_2/mnm", "property": "magnetic ground state among collinear orders", "method": {"name": "r²SCAN+U (U = 1 eV on Cr and 1 eV on V)", "program": "dft", "known_error": "On oxides and halides with a U in our tests, it told rightly whether a magnet has a net moment or is an antiferromagnet in 158 of 184, missed measured ordered moments by 0.3 μB on average, and gave an order to 10 of 11 that really have none. Its competing phases and elements may have used any of our builds. Put on one zero, their energies agreed within 0.13 meV per atom in nine of ten, but about one magnetic run in fifty ended in another state."}, "notes": ["The moments are spins alone, and a site's is that within a sphere whose radius is about 0.4 of its atom's shortest bond.", "A label such as O1 counts that element's sites, in the structure's order.", "The polarisation is averaged over about 0.1 eV."], "caution": "Some of these results are doubtful; see the notes after them.", "values": {"magnetic_order": "ferromagnetic", "kind_of_order_is_decided_in_this_method": true, "net_moment_μB_per_formula_unit": 5.0, "magnetisation_T": 0.67, "site_moments_μB": {"Cr": 2.09, "V": 0.41, "O1": -0.11, "O2": -0.1}, "spin_polarisation_at_fermi_level_percent": 100, "whole_band_gap_of_the_insulating_spin_eV": 1.96, "list_of_orders": [{"order": "parallel spins", "energy_meV_per_magnetic_atom": 0}, {"order": "spins opposed in none of the Cr–Cr pairs at 2.88 Å, half at 3.48 Å and half at 4.47 Å (0.1 μB on V)", "energy_meV_per_magnetic_atom": 45}, {"order": "spins opposed in none of the Cr–Cr pairs at 2.88 Å, all of the Cr–V pairs at 2.90 Å, all of the Cr–Cr pairs at 3.48 Å and none at 4.47 Å (0.2 μB on V)", "energy_meV_per_magnetic_atom": 60}, {"order": "spins opposed in all of the Cr–Cr pairs at 2.88 Å, none at 3.48 Å and none at 4.47 Å (0.1 μB on V)", "energy_meV_per_magnetic_atom": 69}]}, "structure": {"cell": {"a": 4.471, "c": 8.674}, "sites": [["Cr", "4e", 0, 0, 0.334], ["V", "2a", 0, 0, 0], ["O", "4f", 0.3019, 0.3019, 0], ["O", "8j", 0.3046, 0.3046, 0.3392]], "relaxed_in": "r²SCAN+U (U = 1 eV on Cr and 1 eV on V)", "starting_structure": "a calculated one from the Materials Project"}, "ground_state": {"method": "r²SCAN+U", "program": "dft", "energy_above_hull_meV_per_atom": 39}, "notes_on_the_results": {"notes": ["By their coarse meshes of k-points, the list's energies can be several meV off.", "This is the lowest state found from 20 collinear starts. The list's distances and energies, per Cr or V atom, are from rougher runs with fewer k-points, on the structure relaxed from parallel spins. With the two compared states relaxed and with the full k-points, the best other state of short period (spins opposed in all of the Cr–Cr pairs at 2.88 Å, none at 3.48 Å and none at 4.47 Å) lies 48 meV per Cr or V atom higher. An order that turns over less often, as with two layers up and two down, or unevenly, as with one spin in four, lies closer to parallel spins, at +25 meV per Cr or V atom with the full k-points, but isn't counted as the best other state. The list leaves out further states, from +69 up.", "The electrons with a U may settle in several states, and this is the lowest that a search found in this cell.", "It is a half-metal, with its gap in the minority spin.", "The crystal comes out as a metal with its U, which suits insulators: a U favours moments, and an order of charges or orbitals that would open a gap can be missed."]}}